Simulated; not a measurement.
{"formula": "Rh", "space_group": "Fm-3m", "property": "sound speeds, the Debye temperature, and rough estimates of the thermal conductivity", "method": {"name": "Christoffel's equation for sound, starting from the crystal as relaxed in vdW-DF3-opt2", "program": "VASP 6.6.1", "run_in": "vdW-DF3-opt2", "by_quantity": ["Debye temperature, longitudinal speed of sound, transverse speed of sound: vdW-DF3-opt2, from the elastic constants"], "in_general": "The elastic constants, from strained cells in the ground state's own method, give the speeds and the Debye temperature. Cahill's model gives the conductivity of a glass, and Slack's formula a rough one for the crystal, with no scattering calculated and the anharmonicity guessed from Poisson's ratio. In our test on 51 measured crystals, with r²SCAN's elastic constants, Slack's was typically off by a factor of 2.6, either way. The ground state's own program gives the stresses. Our own scripts fit the elastic constants to them, and apply the published formulas."}, "structure": {"cell": {"a": 3.805}, "sites": [["Rh", "4a", 0, 0, 0]], "relaxed_in": "vdW-DF3-opt2", "starting_structure": "a measured one from the Crystallography Open Database"}, "values": {"longitudinal_sound_speed_of_a_polycrystal_in_km/s": 6.3, "shear_sound_speed_of_a_polycrystal_in_km/s": 3.61, "Debye_mean_of_the_sound_speeds_in_km/s": 3.99, "highest_sound_speed_in_any_direction_in_km/s": 6.59, "lowest_sound_speed_in_any_direction_in_km/s": 3.13, "acoustic_impedance_of_a_polycrystal_in_MRayl": 78.2, "Debye_temperature_from_the_elastic_constants_in_K": 496, "least_lattice_thermal_conductivity_at_300_K_by_Cahill's_model_in_W/(m_K)": 1.11, "lattice_thermal_conductivity_at_300_K_by_Slack's_formula_in_W/(m_K)": null}, "notes_on_the_results": {"notes": ["Sound, from the elastic constants by VASP's vdW-DF3-opt2: in a polycrystal 6.30 km/s lengthwise and 3.61 in shear, from a bulk modulus of 277 GPa, a shear modulus of 162 GPa and a density of 12.41 g/cm³. Its acoustic impedance is 78.2 MRayl.", "The three waves' speeds in km/s are 5.95, 3.97 and 3.97 along a. Over all directions they range from 3.13 to 6.59.", "Debye temperature: 496 K, from a mean speed of 3.99 km/s, which is over the single crystal's directions and weights the slowest waves most.", "Cahill's model gives 1.11 W/(m K) at 300 K for the conductivity that its lattice would have as a glass, which is roughly the least that it could have.", "In vdW-DF3-opt2 it is a metal, whose electrons carry and scatter heat, so Slack's estimate is left out."]}, "run_times": {"this_calculation": ["The learned potential PET-OMat, finite-difference Hessian to precondition DFT's relaxation, 2 runs (1 atom): 1 s each on 4 vCPUs (Intel Xeon).", "VASP, vdW-DF3-opt2 relaxation in a fixed cell for the elastic constants, 2 runs (1 atom, 30×30×30 k-mesh, 1 step): 88 to 92 s each on 16 vCPUs (Intel Xeon).", "Together these used 48 vCPU-minutes."]}}